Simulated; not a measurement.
{"formula": "Ba2Pd(AsO4)2", "space_group": "C2/m", "property": "lattice thermal conductivity", "of": {"temperature_K": 600}, "method": {"name": "the phonons' Boltzmann equation with three-phonon, four-phonon and isotope scattering, and wave-like tunnelling between branches, on forces from r²SCAN", "program": "The DFT code, phono3py 4.13 and FourPhonon 1.3, with our own scripts for the force constants", "known_error": "In our test of r²SCAN near 300 K on 7 crystals with such strongly damped phonons, it was typically a factor of 1.4 from the measured value, and mostly too low."}, "notes": ["The crystal is taken as perfectly ordered, and any mixing of its elements on one kind of site, as in a solid solution, would usually lower the conductivity, and greatly if their masses differ widely.", "The conductivity is a mean over directions, for the perfect lattice as it is at 0 K, whether or not that survives to this temperature.", "The force constants were fitted to the forces in 108 randomly displaced supercells, with Born charges found by perturbation theory with r²SCAN.", "The strongest bonds set the cubic forces' share, which says little of a loosely held atom.", "The carriers' medians are weighted by the heat that each mode carries, and that of the free path needn't be the product of the other two. These medians follow whichever modes still carry the heat, so more scattering can raise them.", "Branches are counted from the lowest at each wavevector.", "The phonons' mesh has 630 wavevectors, and a listed mode's share of the heat is that of all its equivalent wavevectors together. The modes nearest Γ also stand for the longer waves that the mesh misses, so their shares, and those of the lowest frequencies, depend on the mesh. The four-phonon rates are sampled at random, so the lifetime and share of a mode that is scattered mostly that way can be far off.", "Tunnelling between branches is in the conductivity, and is left out of the shares of the heat and of the medians.", "Wavevectors q are in the reciprocal axes of the conventional cell.", "The remaining notes are on the crystal's structure and ground state.", "In our tests on compounds of Rh, Ir, Pd, Pt or Au with oxygen or a halogen, the gap in r²SCAN was typically 30 to 50% narrower than HSE06's, which may itself be too wide."], "caution": "Some of these results are doubtful; see the notes after them.", "values": {"conductivity_W_per_m_K": 1.4, "conductivity_by_axis_W_per_m_K": {"a": 1.3, "b": 1.7, "c": 1.2}, "principal_conductivities_W_per_m_K": [1.2, 1.4, 1.7], "isotopically_pure_conductivity_W_per_m_K": 1.4, "conductivity_in_100_nm_grains_W_per_m_K": 1.2, "conductivity_by_axis_within_one_100_nm_grain_W_per_m_K": {"a": 1.1, "b": 1.6, "c": 1.1}, "frequency_below_which_heat_is_carried_in_100_nm_grains_cm-1": {"50%": 48, "90%": 361}, "percent_of_heat_by_the_lowest_three_branches_in_100_nm_grains": 70, "lattice_thermal_diffusivity_mm2_per_s": 0.66, "isochoric_heat_capacity_MJ_per_m3_K": 2.17, "heat_carriers": {"median_free_path_nm": 9.5, "median_speed_km_per_s": 2.2, "median_lifetime_ps": 4.1, "percent_of_heat_capacity_that_carries_half_the_heat": 1.1}, "frequency_below_which_heat_is_carried_cm-1": {"50%": 42, "90%": 267}, "percent_of_heat_by_frequency_cm-1": {"0 to 50": 60, "50 to 100": 21, "100 to 150": 4, "150 to 200": 2, "200 to 250": 2, "250 to 300": 2, "300 to 350": 1, "350 to 400": 3, "400 to 450": 1, "over 450": 5}, "percent_of_heat_by_branch": {"1": 26, "2": 27, "3": 22, "4": 3, "5": 2, "6": 1, "7 to 39": 20}, "modes_that_carry_the_most_heat": [{"branch": 3, "at": "q = (0, 1/9, 0)", "equivalent_wavevectors": 2, "frequency_cm-1": 36, "speed_km_per_s": 4.8, "lifetime_ps": 14, "percent_of_heat": 3.5}, {"branch": 3, "at": "q = (1/5, 0, 0)", "equivalent_wavevectors": 2, "frequency_cm-1": 25, "speed_km_per_s": 4.5, "lifetime_ps": 16, "percent_of_heat": 2.4}, {"branch": 2, "at": "q = (1/5, 0, 0)", "equivalent_wavevectors": 2, "frequency_cm-1": 11, "speed_km_per_s": 2.1, "lifetime_ps": 68, "percent_of_heat": 2.2}, {"branch": 3, "at": "q = (0, 1/9, 1/7)", "equivalent_wavevectors": 4, "frequency_cm-1": 41, "speed_km_per_s": 4.2, "lifetime_ps": 6.8, "percent_of_heat": 2.1}, {"branch": 3, "at": "q = (1/5, 1/9, 0)", "equivalent_wavevectors": 4, "frequency_cm-1": 41, "speed_km_per_s": 4.4, "lifetime_ps": 6.0, "percent_of_heat": 2.0}, {"branch": 2, "at": "q = (1/5, 1/9, 0)", "equivalent_wavevectors": 4, "frequency_cm-1": 22, "speed_km_per_s": 2.6, "lifetime_ps": 15, "percent_of_heat": 1.6}, {"branch": 2, "at": "q = (0, 0, 1/7)", "equivalent_wavevectors": 2, "frequency_cm-1": 15, "speed_km_per_s": 2.1, "lifetime_ps": 33, "percent_of_heat": 1.5}, {"branch": 1, "at": "q = (0, 0, 1/7)", "equivalent_wavevectors": 2, "frequency_cm-1": 12, "speed_km_per_s": 2.0, "lifetime_ps": 38, "percent_of_heat": 1.5}], "heat_capacity_weighted_anharmonic_linewidth_percent_of_frequency": 6.4, "cubic_forces_at_classical_thermal_displacements_percent_of_harmonic": 23, "four_phonon_percent_of_heat_carrying_phonons_scattering": 20, "tunnelling_percent_of_conductivity": 22}, "structure": {"cell": {"a": 12.477, "b": 5.365, "c": 7.104, "beta": 106.21}, "sites": [["Ba", "4i", 0.3284, 0, 0.2849], ["Pd", "2a", 0, 0, 0], ["As", "4i", 0.3644, 0, 0.7946], ["O", "4i", 0.2336, 0, 0.6441], ["O", "4i", 0.4567, 0, 0.6657], ["O", "8j", 0.1268, 0.2488, 0.0512]], "relaxed_in": "r²SCAN", "starting_structure": "a calculated one, made by putting other elements into a structure from the Materials Project or the Crystallography Open Database and relaxing it with the learned potential PET-OMat"}, "ground_state": {"method": "r²SCAN", "program": "dft", "energy_above_hull_meV_per_atom": 13, "magnetic_order": "none"}, "notes_on_the_results": {"notes": ["The direction of the lowest principal value lies 24° from c.", "The conductivity would be 24% higher without four-phonon scattering, and 1% lower in the relaxation-time approximation.", "Our own correction for the longest sound waves, which phono3py's mesh samples poorly, gives 10% of the conductivity.", "The grains' walls are taken to scatter every phonon. The conductivity in grains includes 0.31 W/(m K) of tunnelling, which was calculated again with the walls' scattering added to the modes' widths. The values by axis within one grain include tunnelling.", "Tunnelling isn't calculated again for the mean values without four-phonon scattering and with one isotope of each element, but is held at 0.31 W/(m K).", "By the fitted force constants, the lowest optical mode at Γ is 66 cm⁻¹, moving the atoms mostly along b, with 74% of its kinetic energy on Ba, 14% on As and 13% on O; and the lowest mode of the waves that double the cell, at q = (1, 0, 1/2), is 32 cm⁻¹, moving the atoms mostly along b, with 34% of its kinetic energy on Ba, 28% on As, 22% on O and 16% on Pd. Under 40 cm⁻¹ the fit can be off by tens of cm⁻¹, and can hide a weak instability. A mode can be low because its atoms are heavy, so these shares needn't show which atom is held most loosely.", "At 600 K its phonons are strongly damped. Heat then also shifts their frequencies, which is left out, and can change the value by a third or more.", "A separate calculation of its harmonic spectrum, by frozen waves, found no imaginary mode at its own wavevectors."]}, "run_times": {"this_property": ["Drawing of randomly displaced supercells: 2 s on 4 vCPUs (AMD EPYC).", "r²SCAN single point, 54 runs: from 11 s (39 atoms, 4 k-points) to 26 s (39 atoms, 2×2×2 k-mesh) on 4 vCPUs (AMD EPYC), summing to 19 min.", "r²SCAN single point, 58 runs: from 8 s (65 atoms, 4 k-points) to 21 s (65 atoms, 2×2×2 k-mesh) on 16 vCPUs (AMD EPYC), summing to 12 min.", "r²SCAN DFPT permittivity and Born charges with their ground state (13 atoms, 72 k-points, further k-points of its own for the field's response): 33 s on 16 vCPUs (AMD EPYC).", "phono3py and FourPhonon, phonon Boltzmann transport with three-phonon scattering and randomly sampled four-phonon processes, after a fit of force constants to given forces (13 atoms, 630 three-phonon q-points): 8.2 min on 16 vCPUs (AMD EPYC).", "Together these used 6.7 vCPU-hours."]}}